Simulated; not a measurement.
{"formula": "Cu2WTe4", "space_group": "P-42m", "property": "refractive index and optical absorption", "method": {"name": "r²SCAN+rVV10 by independent particles, moved to HSE06's gap, without excitons, local fields, phonons or spin–orbit coupling", "program": "dft", "known_error": "In our tests on 54 crystals with direct gaps over 1.2 eV, it missed the refractive index measured below the gap by 3% on average, while Abbe numbers were about a quarter too high, and absorption near the edge was often only half the measured."}, "notes": ["Local fields would lower the index and the absorption most for light polarised perpendicular to its layers. In our tests on four layered semiconductors, that index less the one within the layers was 0.2 to 0.6 too high, so a large birefringence may be half the real one, and a small one many times too small or of the wrong sign. If p, d or f levels of W and Te form a band edge, spin–orbit coupling mixes them, which can brighten a weak or forbidden transition, though not one that parity forbids.", "The onsets share the error of HSE06's gap. In our tests on nine compounds of Cu with an early transition metal, HSE06 was usually too wide, by 0.3 eV on average, and in two such oxides of Ag it was within 0.25.", "The remaining notes are on the crystal's structure and ground state.", "r²SCAN+rVV10 puts Cu's and Ag's filled d levels too high, so such a compound's gap is typically 0.6 to 1.1 eV too narrow, and can close."], "structure": {"cell": {"a": 5.734, "c": 6.03}, "sites": [["Cu", "2e", 0.5, 0, 0], ["W", "1a", 0, 0, 0], ["Te", "4n", 0.2499, 0.2499, 0.2611]], "relaxed_in": "r²SCAN+rVV10", "starting_structure": "a guess, made by putting other elements into another crystal's structure, and relaxing or resizing it with learned potentials"}, "values": {"refractive_index_at_long_wavelengths": 3.23, "electronic_permittivity": 10.4, "refractive_index_at_589_nm": 4.56, "refractive_index_at_589_nm_by_polarisation": {"across c": 4.71, "along c": 4.26}, "birefringence_at_long_wavelengths": 0.141, "birefringence_at_589_nm": 0.446, "abbe_number": null, "onset_of_direct_absorption_at_1_per_μm_eV": 1.56, "onset_above_band_gap_eV": 0.72, "onset_of_direct_absorption_at_10_per_μm_eV": 2.03, "direct_absorption_at_589_nm_per_μm": 15, "efficiency_of_an_ideal_solar_cell_0.5_μm_thick_by_direct_absorption_percent": 13.9}, "ground_state": {"method": "r²SCAN+rVV10", "program": "dft", "energy_above_hull_meV_per_atom": 45, "magnetic_order": "none"}, "notes_on_the_results": {"notes": ["Every transition is moved up by 0.40 eV, which makes the least direct gap 1.24 eV, as in HSE06. The band gap in HSE06 is 0.83 eV, and without phonons nothing is absorbed between the two.", "The transition across r²SCAN+rVV10's least direct gap, at M, is forbidden or nearly so: its Kane energy 2|p|²/m is under 0.01 eV. The first transition at that point whose mean Kane energy is 1 eV or more lies 1.53 eV higher.", "Direct absorption that is under 1 per μm, but can still matter in a thick piece, begins at the least direct gap of 1.24 eV.", "The polarisations' onsets lie close together: their spread, from where one reaches 1 per μm to where all do, is 0.04 eV.", "Up to 8 eV, the mean ε₂, smoothed by 0.1 eV, has peaks of 16 at 2.5 eV, 7.3 at 5.8 eV and 7.1 at 7.3 eV.", "Light of 589 nm lies above the direct gap, so the index there is the real part of a complex one, which we haven't tested and which can change fast with the wavelength. The mean index doesn't rise from 656 nm to 486, where it is 4.11 and 3.55, so it has no Abbe number.", "Sunlight (AM1.5G) offers 52.7 mA/cm² above the band gap of 0.83 eV, of which a film 500 nm thick on a mirror, with no reflection at its front, absorbs 28.2 by direct transitions. With only the radiative loss of a perfect absorber with that gap, a film's efficiency would be 13.9%. With so indirect a gap a real film also absorbs with a phonon's help, as silicon does, and could be far more efficient.", "Spin–orbit coupling, which is left out, narrows the band gap by 0.08 eV, but hardly changes the least direct one.", "The remaining notes are on the crystal's structure and ground state.", "Another structure of this formula, one built by analogy with a form of Cu₂WSe₄, in space group I-42m, lies 10 meV per atom below the crystal."]}, "run_times": {"this_property": ["HSE06 single point with band energies (7 atoms, 5×5×5 k-mesh, bands at 5 k-points): 26 s on 16 vCPUs (AMD EPYC).", "HSE06 single point (7 atoms, 5×5×5 k-mesh): 21 s on 16 vCPUs (AMD EPYC).", "r²SCAN+rVV10 single point with independent-particle optics (7 atoms, 144 k-points, 36-point k-mesh for the optics, 99 bands, k·p interpolation between the k-points): 37 s on 4 vCPUs (AMD EPYC).", "r²SCAN+rVV10 single point with independent-particle optics (7 atoms, 144 k-points, 1 k-point for the optics, 17 empty bands): 27 s on 4 vCPUs (AMD EPYC).", "Together these used 17 vCPU-minutes."]}}